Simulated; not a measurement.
{"formula": "La3CuGa3Ge2", "space_group": "P-62m", "property": "optical response and colour of a metal", "method": {"name": "r²SCAN", "program": "dft", "known_error": "In our tests on 21 metals, its reflectance near 633 nm missed the measured one by 4 percentage points in the median, but by 19 to 28 in copper, TiN and AuAl₂, and in an earlier test by 38 in VN."}, "notes": ["The spectrum is that of independent particles, without local fields or spin–orbit coupling. The free electrons' damping isn't calculated, but taken as 0.1 eV. The transitions between bands are smeared by 0.1 eV, and their lifetimes, which would smooth peaks and dips, are left out.", "A reflectance is a flat surface's at normal incidence, and the colour is that of its mirror reflection in daylight. They and ε are means over polarisations. The film is free-standing and has that mean ε, and the sunlight is AM1.5G. The sphere is far smaller than the wavelength, and a value for a range is a mean over photon energy.", "r²SCAN misplaces the f levels of La, so the transitions from or to them are unreliable.", "The lowest plasmon is taken as the first energy at which ε₁ rises through zero with an ε₂ under 2, or under 5 if that zero is sharp. The strongest peak of energy loss can lie far higher. Over 8 eV ε₁ often grazes zero, so the plasmon can be many eV wide, and another zero could have counted. Its energy hasn't been tested against measurement."], "values": {"unscreened_plasma_energy_of_free_electrons_eV": 2.84, "least_unscreened_plasma_energy_over_polarisations_eV": 2.76, "polarisation_of_plasmon_and_onset": "none, as they are those of the mean ε", "lowest_plasmon_eV": 13.57, "interband_onset_eV": null, "reflectance_percent": {"450 nm": 55, "550 nm": 62, "633 nm": 59, "650 nm": 57}, "permittivity_at_633_nm": {"ε1": 7.5, "ε2": 34}, "interband_ε2": {"0.5 eV": 24, "0.75 eV": 31, "1 eV": 50, "1.25 eV": 36, "1.5 eV": 27, "2 eV": 35, "3 eV": 17, "5 eV": 6.3}, "colour_CIELAB": {"L*": 82, "a*": -1, "b*": 5, "C*": 5}, "sunlight_absorbed_by_an_opaque_piece_percent": 41, "daylight_through_a_10_nm_film_percent": 16, "width_of_hyperbolic_range_eV": 0.0, "absorption_of_a_small_sphere_in_water_um2_per_um3": {"400 to 700 nm": 12, "700 to 1350 nm": 4.0}, "mean_interband_ε2_from_800_to_2500_nm": 35}, "structure": {"cell": {"a": 7.361, "c": 4.33}, "sites": [["La", "3f", 0.399, 0, 0], ["Cu", "1a", 0, 0, 0], ["Ga", "3g", 0.7775, 0, 0.5], ["Ge", "2d", "1/3", "2/3", 0.5]], "relaxed_in": "r²SCAN", "starting_structure": "a calculated one from the Alexandria database"}, "ground_state": {"method": "r²SCAN", "program": "dft", "energy_above_hull_meV_per_atom": 136, "magnetic_order": "none"}, "notes_on_the_results": {"notes": ["The free electrons' plasma energy is 2.84 eV (2.9 across c and 2.8 along c). The mean ε₁ first rises through zero at 0.46 eV, but with an ε₂ of 34 that is too damped to count as a plasmon. The lowest zero that is sharp, or has little loss, is the plasmon at 13.57 eV.", "Up to 8 eV, the mean ε₂ of the transitions between bands has local peaks of 50 at 1.0 eV and 36 at 2.0 eV. It is already over 1 at 0.3 eV, the lowest energy that is looked at, so no onset is given. A clear window, in which it stays under 1 just above the plasmon, is looked for only where the plasmon lies under 5 eV.", "At 633 nm, depending on the polarisation, it reflects 61% across c and 54% along c, a contrast of 7 points.", "The absorption of a small sphere of it in water has no strong, clear peak between 0.5 and 5 eV, but rises to 82 μm² per μm³ by 5 eV. The sphere's plasmon needs ε₁ near −3.5 and a small ε₂.", "From 2.42 eV to 3.18 eV, ε₁ is negative for one polarisation and positive for another, and that is the widest of several such stretches. But to count as hyperbolic it has to be larger in size than ε₂ in both, and no such range is 0.05 eV wide. Within that stretch it comes nearest at 2.60 eV, where ε is −5.0 + 21i across c and 3.2 + 14i along c."]}, "run_times": {"this_property": ["r²SCAN single point with independent-particle optics (9 atoms, 360 k-points, 155 bands, k·p interpolation between the k-points): 1.8 min on 4 vCPUs (Intel Xeon)."]}}